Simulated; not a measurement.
{"material": "amorphous Zn₇₉Ga₁₂In₉ oxide", "family": "amorphous oxide semiconductors", "design": {"base": "Zn", "second": "In", "second_percent": 9, "third": "Ga", "third_percent": 12, "fourth": null, "fourth_percent": 0}, "nominal_atomic_percent": {"Ga": 5.7, "In": 4.28, "O": 52.49, "Zn": 37.53}, "method": "One cell of this glass, which learned potentials quenched from the melt and DFT then relaxed. One cell's values scatter about the glass's. Springs kept the hot anions from pairing. So fast a quench leaves more disorder than a real glass has, and the composition may really crystallise or unmix. VASP then calculated the cells in r²SCAN+rVV10 at one k-point, without spin. A cell counts as relaxed if no force is over 0.15 eV/Å. A learned potential proposes how the ions follow a strain or a field, and directions in which it slides are pinned. That can leave one cell's modulus a fifth too high. The moduli are Voigt's averages, an upper bound. Neighbours are counted within 1.32 times the cation's usual distance to its three nearest anions, and their means are over the cations. The mean bond length averages each kind of bond's median. The formation energy is from the elements' crystals and molecules, whose runs had their own cutoff and k-meshes, with no correction. The electrons' responses are plain r²SCAN's. ε∞ is from our DFT code, by perturbation theory on a 3×3×3 mesh, with the cells as VASP had relaxed them. The ions' part of κ is VASP's, with Born charges from a finite field at one k-point. The spectrum is VASP's, of independent electrons on a 3×3×3 mesh, with the empty bands raised by HSE06's shift. Tauc's line is fitted where α is 30,000 to 200,000 per cm, and no gap is given where it ends well below the cells' lowest transitions. The index is at 633 nm, from our DFT code's ε∞, with that spectrum's dispersion.", "check_against_measurements": {"summary": "Against measurements on dense films and bulk glasses of oxides and oxynitrides, this method's mean error, and its root-mean-square error in a change, were: density 1% low and 5% (45 cases); Young's modulus 18% low and 21% (29 cases); index 1% high and 3% (34 cases); dielectric constant κ 3% low and 37% (76 cases); Tauc gap 13% low and 23% (31 cases, and 1 with no value). Over amorphous materials of all sorts, they were 1% high and 2% for 50 bond lengths, and 1% high and 13% for 53 coordination numbers. No formation energy or thermal conductivity was compared. Those cases had ε∞ from VASP's finite field at one k-point, so the index and κ with our DFT code's ε∞ haven't been compared with measurements.", "properties": {"density": {"bar": "met", "least_change_taken_as_resolved": "12%"}, "Young's modulus": {"bar": "missed, with an error in a change of 21% (23% among films), against a bar of 11% and 64% for predicting no change", "least_change_taken_as_resolved": "26%"}, "refractive index": {"bar": "missed, with an error in a change of 4.1% among films, against a bar of 3.5% and 19% for predicting no change", "least_change_taken_as_resolved": "7%"}, "dielectric constant κ": {"bar": "missed, with an error in a change of 37% (45% among films), against a bar of 15% and 90% for predicting no change", "least_change_taken_as_resolved": "57%"}, "mean bond length": {"bar": "missed, with an error in a change of 2.7% among films, against a bar of 2% and 22% for predicting no change", "least_change_taken_as_resolved": "4%"}, "mean coordination number": {"bar": "missed, with an error in a change of 13% (15% among films), against a bar of 10% and 69% for predicting no change", "least_change_taken_as_resolved": "17%"}}}, "atoms_in_the_cell": {"Ga": 6, "In": 4, "O": 53, "Zn": 38}, "density_g_per_cm3": 5.589, "youngs_modulus_gpa": 88.736, "mean_coordination": 4.312, "mean_bond_length_angstrom": 1.989, "formation_energy_ev_per_atom": -1.618, "static_dielectric_constant": 12.666, "refractive_index": 2.099, "bulk_modulus_gpa": 99.666, "shear_modulus_gpa": 32.826, "electronic_dielectric_constant": 4.147, "hse06_gap_between_levels_at_gamma_ev": 2.539, "failures": [], "structure_from_the_learned_potential": {"cubic_cell_side_angstrom": 10.817, "positions_angstrom": {"Ga": [[3.254, 9.088, 6.68], [0.183, 9.482, 5.531], [3.467, 2.789, 2.83], [10.385, 6.131, 10.704], [0.706, 5.471, 7.888], [5.393, 3.214, 5.929]], "In": [[8.926, 3.358, 6.644], [2.004, 3.876, 5.174], [10.772, 1.553, 4.155], [3.671, 6.162, 2.584]], "O": [[2.19, 2.55, 6.814], [5.41, 5.76, 9.859], [4.048, 3.247, 4.561], [10.712, 6.729, 8.967], [9.419, 9.158, 6.489], [9.239, 2.154, 2.853], [2.787, 3.04, 10.061], [1.217, 5.579, 6.126], [1.91, 9.759, 10.547], [10.516, 7.597, 0.992], [5.734, 6.281, 2.217], [6.337, 5.931, 5.352], [7.61, 4.193, 8.092], [1.978, 5.403, 3.622], [2.105, 9.434, 2.354], [7.15, 3.291, 5.376], [9.824, 10.447, 4.041], [9.527, 9.545, 9.329], [7.126, 8.409, 0.205], [7.109, 3.93, 2.392], [6.011, 3.065, 10.56], [3.682, 7.428, 4.303], [10.639, 3.289, 5.283], [5.168, 1.44, 6.48], [4.719, 4.164, 7.367], [0.816, 1.188, 9.262], [6.51, 9.068, 5.641], [2.456, 5.426, 8.692], [6.872, 0.603, 3.768], [7.594, 7.306, 8.181], [1.619, 2.714, 3.217], [7.179, 0.437, 0.959], [3.335, 10.604, 7.707], [4.029, 1.315, 1.893], [1.594, 8.48, 6.342], [9.371, 1.417, 7.166], [2.78, 6.657, 0.796], [8.052, 8.129, 3.14], [10.003, 10.297, 1.248], [4.524, 7.858, 7.297], [1.014, 0.398, 5.649], [9.92, 5.233, 2.938], [6.785, 10.374, 8.482], [0.171, 8.056, 4.122], [9.306, 2.856, 0.028], [3.882, 4.169, 1.671], [3.862, 10.165, 5.178], [8.606, 5.614, 10.764], [4.546, 0.323, 10.13], [0.64, 4.654, 0.409], [9.32, 5.498, 6.428], [10.674, 3.881, 8.418], [4.921, 9.403, 2.054]], "Zn": [[8.711, 10.653, 7.933], [1.669, 8.158, 0.765], [3.36, 10.301, 1.021], [8.631, 0.295, 2.386], [0.25, 9.554, 2.706], [4.305, 2.166, 0.069], [9.001, 3.882, 1.74], [0.468, 1.622, 7.351], [1.736, 7.063, 4.888], [9.496, 7.961, 8.083], [6.339, 10.097, 10.414], [3.582, 9.232, 3.532], [5.136, 0.541, 8.193], [7.467, 2.454, 3.693], [10.233, 5.258, 4.841], [8.937, 4.172, 9.45], [3.054, 3.546, 8.215], [7.607, 2.073, 0.151], [8.995, 8.88, 0.324], [5.705, 0.361, 2.283], [9.681, 7.183, 2.823], [7.109, 6.727, 10.011], [8.285, 9.103, 4.794], [6.432, 8.109, 2.045], [2.546, 0.289, 9.341], [6.766, 5.328, 3.658], [6.427, 8.689, 7.571], [0.874, 4.471, 2.337], [0.561, 2.939, 10.085], [5.899, 4.084, 8.912], [3.011, 0.937, 6.052], [5.791, 0.024, 5.266], [7.499, 5.879, 6.862], [0.073, 10.555, 10.326], [4.142, 6.351, 8.471], [2.653, 4.954, 10.717], [5.777, 4.665, 0.982], [5.318, 7.502, 5.326]]}}, "structure_relaxed_by_dft": {"cubic_cell_side_angstrom": 10.775, "positions_angstrom": {"Ga": [[3.246, 9.058, 6.678], [0.18, 9.44, 5.514], [3.456, 2.778, 2.816], [10.345, 6.099, 10.682], [0.698, 5.459, 7.853], [5.392, 3.278, 5.896]], "In": [[8.923, 3.37, 6.613], [1.997, 3.877, 5.15], [10.725, 1.557, 4.14], [3.656, 6.147, 2.567]], "O": [[2.18, 2.546, 6.77], [5.373, 5.698, 9.855], [4.044, 3.283, 4.535], [10.658, 6.705, 8.948], [9.372, 9.124, 6.473], [9.218, 2.153, 2.821], [2.774, 2.975, 10.02], [1.237, 5.576, 6.103], [1.909, 9.72, 10.489], [10.467, 7.58, 0.994], [5.715, 6.248, 2.231], [6.275, 5.877, 5.344], [7.574, 4.157, 8.047], [1.967, 5.387, 3.591], [2.087, 9.4, 2.347], [7.156, 3.313, 5.337], [9.781, 10.41, 4.032], [9.468, 9.514, 9.29], [7.08, 8.358, 0.205], [7.063, 3.894, 2.362], [6.008, 3.009, 10.507], [3.666, 7.4, 4.289], [10.605, 3.307, 5.247], [5.162, 1.497, 6.471], [4.684, 4.218, 7.344], [0.794, 1.171, 9.192], [6.488, 9.035, 5.639], [2.439, 5.387, 8.676], [6.869, 0.592, 3.78], [7.551, 7.265, 8.176], [1.608, 2.695, 3.198], [7.152, 0.399, 0.967], [3.341, 10.593, 7.681], [4.022, 1.288, 1.911], [1.581, 8.449, 6.347], [9.324, 1.4, 7.045], [2.775, 6.637, 0.782], [8.019, 8.128, 3.118], [9.965, 10.266, 1.236], [4.518, 7.823, 7.288], [1.031, 0.396, 5.608], [9.862, 5.212, 2.918], [6.758, 10.358, 8.449], [0.159, 8.007, 4.112], [9.291, 2.817, 0.006], [3.86, 4.153, 1.635], [3.869, 10.135, 5.169], [8.561, 5.558, 10.771], [4.532, 0.305, 10.108], [0.644, 4.619, 0.408], [9.293, 5.527, 6.412], [10.615, 3.859, 8.358], [4.891, 9.353, 2.049]], "Zn": [[8.673, 10.618, 7.874], [1.651, 8.125, 0.752], [3.351, 10.246, 1.004], [8.592, 0.279, 2.392], [0.238, 9.515, 2.694], [4.301, 2.149, 0.098], [8.946, 3.882, 1.701], [0.466, 1.589, 7.29], [1.743, 7.049, 4.867], [9.451, 7.927, 8.053], [6.297, 10.037, 10.371], [3.555, 9.214, 3.529], [5.129, 0.593, 8.177], [7.457, 2.441, 3.672], [10.2, 5.29, 4.815], [8.892, 4.153, 9.413], [3.031, 3.514, 8.184], [7.602, 2.018, 0.146], [8.935, 8.86, 0.324], [5.694, 0.341, 2.299], [9.627, 7.154, 2.805], [7.066, 6.673, 9.993], [8.25, 9.078, 4.779], [6.397, 8.072, 2.047], [2.542, 0.321, 9.306], [6.744, 5.283, 3.651], [6.395, 8.659, 7.572], [0.854, 4.436, 2.33], [0.54, 2.908, 10.036], [5.872, 4.032, 8.88], [3.023, 0.951, 6.019], [5.791, 0.048, 5.29], [7.455, 5.862, 6.843], [0.068, 10.509, 10.274], [4.146, 6.263, 8.384], [2.654, 4.918, 10.674], [5.759, 4.643, 0.96], [5.301, 7.483, 5.304]]}}, "run_times": ["r²SCAN response to a field in our DFT code, 4 runs (99 to 101 atoms): 26 to 33 s each on one H100."]}